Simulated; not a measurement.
{"formula": "Ga3O3(AsO4)", "space_group": "R3m", "property": "Raman spectrum", "method": {"name": "harmonic modes at Γ, from force constants, Born charges and Raman tensors by perturbation theory in r²SCAN, with Placzek's formula for a powder's areas at 532 nm and 300 K, off resonance", "program": "The DFT code, with our own scripts for the modes, their symmetries and their areas", "known_error": "In our tests on 40 insulators, half of 110 measured Raman lines were met within 1.4%, and nine in ten within 7%; the line of largest area was the one that is measured strongest in 8 of 10 crystals (whose spectra we took from memory), and no efficiency was set against a measured one."}, "notes": ["Strongest means of largest area. Widths aren't calculated, and a narrow line may stand taller.", "Only a few kinds of bond are examined in naming a mode's motion, so it may also stretch others.", "Stability away from Γ wasn't calculated.", "The remaining notes are on the crystal's structure and ground state.", "The gap in r²SCAN is typically 20 to 30% too narrow, by our tests."], "caution": "Some of these results are doubtful; see the notes after them.", "structure": {"cell": {"a": 8.02, "c": 6.842}, "sites": [["Ga", "9b", 0.1281, 0.8719, 0], ["As", "3a", 0, 0, 0.5887], ["O", "3a", 0, 0, 0.8407], ["O", "9b", 0.2064, 0.7936, 0.7751], ["O", "9b", 0.2168, 0.7832, 0.2048]], "relaxed_in": "r²SCAN", "starting_structure": "a calculated one, made by putting other elements into a structure from the Materials Project or the Crystallography Open Database and relaxing it with the learned potential PET-OMat"}, "values": {"lines_allowed_by_symmetry": 17, "strongest_line_cm-1": 967, "strongest_line_percent_of_area": 26, "strongest_line_efficiency_1e-9_per_cm_per_sr": 74, "total_efficiency_1e-9_per_cm_per_sr": 280, "lines": [{"frequency_cm-1": 129, "symmetry": "E", "area_percent_of_strongest": 13, "kinetic_energy_and_motion": "O 43%, Ga 31%, As 25%"}, {"frequency_cm-1": 174, "symmetry": "E", "area_percent_of_strongest": 12, "kinetic_energy_and_motion": "Ga 71%, O 29%"}, {"frequency_cm-1": 210, "symmetry": "A1", "area_percent_of_strongest": 11, "kinetic_energy_and_motion": "Ga 65%, As 26%"}, {"frequency_cm-1": 222, "symmetry": "E", "area_percent_of_strongest": 16, "kinetic_energy_and_motion": "O 85%"}, {"frequency_cm-1": 303, "symmetry": "A1", "area_percent_of_strongest": 3, "kinetic_energy_and_motion": "O 79%"}, {"frequency_cm-1": 307, "symmetry": "E", "area_percent_of_strongest": 12, "kinetic_energy_and_motion": "Ga 59%, O 29%"}, {"frequency_cm-1": 335, "symmetry": "E", "area_percent_of_strongest": 22, "kinetic_energy_and_motion": "O 60%, Ga 39%"}, {"frequency_cm-1": 357, "symmetry": "A1", "area_percent_of_strongest": 13, "kinetic_energy_and_motion": "Ga 61%, O 24%"}, {"frequency_cm-1": 358, "symmetry": "E", "area_percent_of_strongest": 27, "kinetic_energy_and_motion": "O 89%; stretches Ga–O"}, {"frequency_cm-1": 403, "symmetry": "A1", "area_percent_of_strongest": 70, "kinetic_energy_and_motion": "O 83%, As 15%; bends AsO₄ groups"}, {"frequency_cm-1": 472, "symmetry": "E", "area_percent_of_strongest": 2, "kinetic_energy_and_motion": "O 60%, As 24%, Ga 16%; bends AsO₄ groups"}, {"frequency_cm-1": 558, "symmetry": "E", "area_percent_of_strongest": "<1", "kinetic_energy_and_motion": "O 91%; stretches Ga–O"}, {"frequency_cm-1": 617, "symmetry": "A1", "area_percent_of_strongest": "<1", "kinetic_energy_and_motion": "O 87%; stretches Ga–O"}, {"frequency_cm-1": 666, "symmetry": "E", "area_percent_of_strongest": 12, "kinetic_energy_and_motion": "O 98%; stretches Ga–O"}, {"frequency_cm-1": 826, "symmetry": "A1", "area_percent_of_strongest": 18, "kinetic_energy_and_motion": "O 91%; stretches As–O antisymmetrically"}, {"frequency_cm-1": 958, "symmetry": "E", "area_percent_of_strongest": 47, "kinetic_energy_and_motion": "O 86%; stretches As–O antisymmetrically"}, {"frequency_cm-1": 967, "symmetry": "A1", "area_percent_of_strongest": 100, "kinetic_energy_and_motion": "O 99%; stretches As–O symmetrically"}], "optical_modes_by_where_symmetry_allows_them": {"Raman and infrared": "7A1 + 10E", "neither Raman nor infrared": "3A2"}, "mean_electronic_permittivity": 3.46}, "ground_state": {"method": "r²SCAN", "program": "dft", "energy_above_hull_meV_per_atom": 16, "magnetic_order": "none"}, "notes_on_the_results": {"notes": ["The line at 403 cm⁻¹ is 70% as strong as the strongest, so the calculation's error could make them change places.", "In the vibration at 967 cm⁻¹, with the largest move of an atom taken as 0.1 Å, the first-order changes of length include +0.04 to +0.10 Å for As–O (1.66 to 1.72 Å long, and changing most at 1.66) and −0.09 to 0.00 Å for Ga–O (1.87 to 2.09 Å long, and changing most at 1.87).", "For the three strongest lines, the sites with at least 15% of the kinetic energy are: O3 (93%) in the A1 line at 967 cm⁻¹; O3 (54%), O2 (28%) and As (15%) in the A1 line at 403 cm⁻¹; O3 (83%) in the E line at 958 cm⁻¹. An element's sites are numbered in the structure's order.", "Polar modes are given at their transverse frequencies, with only the Raman area that is scattered within about 15 cm⁻¹ of those. Their longitudinal and oblique waves scatter at other frequencies, up to 1007 cm⁻¹, and are left out of the lines, the total and the shares."]}, "run_times": {"this_property": ["r²SCAN DFPT Γ-point phonons, permittivity and Born charges with their ground state (11 atoms, 100 k-points, further k-points of its own for the field's response): 37 s on 4 vCPUs (Intel Xeon 6975P-C).", "r²SCAN DFPT Raman tensors and χ⁽²⁾ with their ground state (11 atoms, 3×3×3 k-mesh, 5×5×5 k-mesh for the density and further k-points of its own for the field's response): 3.1 min on 16 vCPUs (Intel Xeon).", "Together these used 52 vCPU-minutes."]}}